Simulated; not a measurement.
{"film": "amorphous Ga–Zn oxide (Ga:Zn = 2:1)", "defect": "an oxygen vacancy", "method": "Plane-wave PAW DFT in VASP 6.6.1, with the potentials In_d, Ga_d_GW, Zn, O and H, at 450 eV, in a periodic amorphous cell of about 72 metal atoms, made self-consistent at the one k-point (¼, ¼, ¼). Each run begins with a rough one in PBEsol, which in a charged cell gives a BRMIX warning, as it starts from neutral atoms. Every run is a single point at a structure that r²SCAN relaxed in our DFT code, in a cell that a learned potential had quenched. A defect's structure is a minimum from a search about one site. It needn't be the lowest there, nor its charge the stable one. The cell has one defect for about 100 O, and a uniform background cancels any charge. Its O are matched to the perfect film's by the least movement, which also names any vacant site, and a distance from the defect is from the nearest of that site and its H. The O K edge is the absorption of X-rays by one O's 1s electron, in the dipole approximation, as the mean of three polarisations. The cell is made self-consistent, without spin, with a whole 1s electron or half of one taken from that O and from the cell, in the meta-GGA r²SCAN or LAK. With that density held, the empty levels are found at four special k-points. A line's energy is its level, plus the cost in total energy of the whole hole in the same functional, plus one constant for each method, which puts crystalline ZnO's highest peak at 537.6 eV, the median of seven published spectra, which span 1.1 eV. Lines are Gaussians, 1 eV wide at half height, and there are no vibrations or excitations of a second electron. Everything is for 528 to 548 eV. The edge is where the cross-section first reaches 0.25 Mb, the mean energy is weighted by it, and a peak is a maximum that stands out by 3% of the highest. An initial-state shift is the depth of r²SCAN's 1s level with no hole, less the mean in the perfect cell. For that, the levels of the half of the atoms that lie furthest from the defect are aligned with the perfect cell's. The O is the hydroxyl's, or at a vacancy the one within 4 Å whose level the vacancy changes most, up or down. It's compared with the O at the same site of the perfect film. A film's spectrum would be the mean over all its O. In, Ga and Zn count as bonded to O within 2.65, 2.35 and 2.5 Å, and to H within 2.45, 2.2 and 2.25, and H to O within 1.3.", "film's_making": "The film is modelled by 8 cubic, periodic and stoichiometric cells of 168 atoms, with no surface and no hydrogen of their own. A learned potential cooled each from a melt, at 10 K/ps from 1,900 to 700 K, at no pressure. r²SCAN relaxed the cells to zero pressure, though a cube keeps a shear stress of about 1 GPa, and aged them: it put a vacancy (neutral, and +2) or a proton at each O, or a hydride beside each metal atom, relaxed, undid that and relaxed again, and kept any form that was over 0.04 eV lower with no O–O or metal–metal bond. A wider search can still find lower ones. A sputtered or ALD film isn't made so, and its structure may differ.", "known_errors": "At three sites in r²SCAN with a whole hole, a 3×3×3 mesh in place of the four k-points changed the cross-section by 1% on average, and moved the edge and peaks by at most 0.1 eV, though a faint peak can come or go. No larger cell was tried, and no second code has repeated a spectrum.", "lab_check": "Six measured peaks of crystalline β-Ga₂O₃, In₂O₃ and Mg(OH)₂ were compared with our nearest ones. On the scale that we had fixed beforehand, from the highest peaks of ZnO and MgO, r²SCAN's with a whole hole were 1.0 eV off on average, or 30% of the peaks' spacing, which misses our bar of 15%. That matched different peaks of MgO, so after seeing the spectra we set the scale here on ZnO alone. On it the miss is 0.5 eV (15%) with a whole hole in either functional, which is no fresh test. Half a hole does as well on the oxides, but gives no separate first peak in the hydroxide. The heights weren't checked, and we found no measured spectrum of a film like these or of a defect.", "series": "O K edges: oxygen vacancies in amorphous Ga–Zn oxide (Ga:Zn = 2:1)", "cell": {"name": "cell 3, site 93", "atoms_with_no_defect": "Ga48 Zn24 O96", "side_Å": 12.69, "film's_density_g/cm³": 5.08}, "charge": "0", "metals_about_the_vacant_site_in_the_perfect_film": "Ga2Zn2", "atoms_within_4_Å_of_the_defect_or_described_below,_by_their_numbers_in_this_cell,_xyz_in_Å": "the vacant site: 0.00 0.00 0.00; Zn 59: 1.67 1.24 0.19; O 110: -0.46 -2.07 -0.16; Ga 21: 0.39 -1.44 -1.64; Ga 40: -0.39 2.07 -0.74; Zn 60: -0.50 -1.50 1.71; O 92: 1.85 0.08 1.79; O 142: 0.14 -0.05 -2.83; O 141: -2.01 1.57 -1.56; O 145: 2.24 -1.60 -1.43; O 113: -0.89 -0.27 3.17; O 90: -2.76 1.23 1.41; O 129: 2.79 1.18 -1.50; O 157: -0.06 2.26 2.67; Ga 28: -1.52 0.67 -3.10; O 121: -3.20 -1.50 -0.04; O 93: 1.09 -2.77 1.97; Ga 39: 1.17 0.99 3.31; Ga 17: 2.56 -1.58 2.09; Zn 69: 1.59 1.40 -3.10; O 104: 0.39 2.89 -2.46; O 117: -0.25 3.81 0.07; Zn 65: -2.16 -3.16 0.17; Ga 27: -1.80 1.46 3.18; Ga 13: -3.82 -0.30 1.13", "O": "atom 90", "is": "the most changed O within 4 Å", "neighbours_(and_how_many_O_each_metal_has)": "Ga at 1.88 Å (4 O), Ga at 1.88 Å (4 O), Ga at 2.03 Å (5 O)", "from_the_defect_Å": 3.34, "in_the_perfect_film": "Ga at 1.94 Å (4 O), Ga at 1.96 Å (4 O), Ga at 1.99 Å (4 O)", "moved_from_there_Å": 0.3, "initial-state_shift_in_r²SCAN_eV": 0.13, "of_which_the_change_from_the_perfect_film_eV": -0.95, "absorption_in_the_perfect_film": {"cross-section_in_Mb_at_every_0.5_eV_from_528_eV": {"r²SCAN, whole hole": "0.00 0.00 0.00 0.00 0.00 0.00 0.00 0.00 0.02 0.08 0.24 0.67 1.29 1.63 1.42 1.10 0.91 0.77 0.71 0.73 0.81 0.84 0.83 0.80 0.79 0.70 0.52 0.38 0.29 0.27 0.25 0.24 0.23 0.24 0.27 0.29 0.29 0.28 0.29 0.30 0.33", "r²SCAN, half a hole": "0.00 0.00 0.00 0.00 0.00 0.00 0.00 0.01 0.03 0.10 0.27 0.57 1.03 1.31 1.27 1.21 1.14 1.00 0.89 0.99 1.12 1.14 1.06 1.02 1.06 0.98 0.74 0.52 0.42 0.36 0.33 0.30 0.29 0.31 0.34 0.34 0.32 0.32 0.33 0.36 0.37", "LAK, whole hole": "0.00 0.00 0.00 0.00 0.00 0.00 0.00 0.01 0.03 0.09 0.27 0.71 1.31 1.58 1.35 1.05 0.87 0.74 0.69 0.72 0.79 0.79 0.78 0.77 0.75 0.66 0.50 0.38 0.29 0.27 0.25 0.24 0.23 0.24 0.26 0.28 0.28 0.28 0.29 0.30 0.32"}, "peaks_in_eV_(and_Mb)": {"r²SCAN, whole hole": "534.5 (1.63), 538.4 (0.84)", "r²SCAN, half a hole": "534.6 (1.32), 538.3 (1.14)", "LAK, whole hole": "534.5 (1.58), 538.2 (0.80)"}, "edge_eV": {"r²SCAN, whole hole": 533.02, "r²SCAN, half a hole": 532.96, "LAK, whole hole": 532.97}, "mean_energy_eV": {"r²SCAN, whole hole": 538.31, "r²SCAN, half a hole": 538.71, "LAK, whole hole": 538.29}}, "absorption_with_the_defect": {"cross-section_in_Mb_at_every_0.5_eV_from_528_eV": {"r²SCAN, whole hole": "0.00 0.00 0.00 0.00 0.00 0.00 0.01 0.04 0.12 0.30 0.60 0.97 1.25 1.17 0.88 0.70 0.70 0.70 0.67 0.68 0.72 0.75 0.77 0.87 0.92 0.80 0.60 0.48 0.41 0.38 0.37 0.35 0.31 0.30 0.31 0.35 0.37 0.36 0.36 0.36 0.35", "r²SCAN, half a hole": "0.00 0.00 0.00 0.00 0.00 0.00 0.02 0.05 0.13 0.26 0.45 0.74 1.09 1.16 0.96 0.83 0.82 0.81 0.82 0.83 0.83 0.82 0.88 1.06 1.19 1.08 0.85 0.69 0.59 0.54 0.48 0.41 0.38 0.37 0.39 0.43 0.42 0.42 0.42 0.42 0.40", "LAK, whole hole": "0.00 0.00 0.00 0.00 0.00 0.00 0.01 0.05 0.13 0.32 0.61 0.97 1.22 1.13 0.84 0.69 0.68 0.67 0.65 0.66 0.70 0.73 0.73 0.80 0.83 0.75 0.60 0.49 0.43 0.38 0.37 0.35 0.31 0.29 0.31 0.34 0.36 0.36 0.36 0.35 0.34"}, "peaks_in_eV_(and_Mb)": {"r²SCAN, whole hole": "534.1 (1.27), 539.9 (0.93)", "r²SCAN, half a hole": "534.3 (1.18), 540.0 (1.19)", "LAK, whole hole": "534.1 (1.24), 539.9 (0.84)"}, "edge_eV": {"r²SCAN, whole hole": 532.39, "r²SCAN, half a hole": 532.46, "LAK, whole hole": 532.35}, "mean_energy_eV": {"r²SCAN, whole hole": 538.68, "r²SCAN, half a hole": 539.11, "LAK, whole hole": 538.67}}, "change_from_the_perfect_film_eV": {"edge": {"r²SCAN, whole hole": -0.63, "r²SCAN, half a hole": -0.5, "LAK, whole hole": -0.62}, "mean energy": {"r²SCAN, whole hole": 0.37, "r²SCAN, half a hole": 0.39, "LAK, whole hole": 0.38}}, "run_times": ["r²SCAN ground state, with core levels and field gradients, in VASP, 2 runs (167 to 168 atoms): 660 to 673 s each on 16 vCPUs (AMD EPYC, Intel Xeon).", "r²SCAN single point with a core hole, and its absorption at that density, in VASP, 2 runs (167 to 168 atoms): 1,938 to 2,661 s each on 16 vCPUs (AMD EPYC, Intel Xeon).", "r²SCAN single point with half a core hole, and its absorption at that density, in VASP, 2 runs (167 to 168 atoms): 1,583 to 2,715 s each on 16 vCPUs (AMD EPYC, Intel Xeon).", "LAK single point with a core hole, and its absorption at that density, in VASP, 2 runs (167 to 168 atoms): 1,624 to 1,742 s each on 16 vCPUs (AMD EPYC, Intel Xeon).", "LAK ground state, with core levels and field gradients, in VASP, 2 runs (167 to 168 atoms): 624 to 657 s each on 16 vCPUs (AMD EPYC)."]}